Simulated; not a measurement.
{"formula": "Sc5Ni2Te2", "space_group": "Pnma", "property": "orbital make-up of the electronic states", "method": {"name": "r²SCAN, with Löwdin's projections of the states", "program": "our DFT code", "known_error": "In our tests on 61 crystals, our DFT code and VASP agreed within 0.05 eV on a centre and 1 point on a share nine times in ten, but another choice of orbitals often changes a share by 10 to 60% of itself, and typically moves a centre by 0.1 eV, or by 0.3 for an early metal's d and 0.7 for a metal's p."}, "notes": ["Our DFT code projects the states on free atoms' orbitals, made orthogonal by Löwdin's method, and our own script averages over energy, so counts and shares are approximate.", "A shell's centre is the mean energy of the middle 80% of its filled states, over all its element's atoms, and its marks are the means around their 10% and 90% points. Its count includes its share of the bonds, so a formally empty shell has one too.", "Energies are from the Fermi level, and states are counted down to −12 eV, or −17 for Sc 3d, Te 5s and Te 5p. A shell may have gaps between its marks, so its centre is a mean and needn't be a level. Weight in a distant band can pull a mark far out, and the centre too.", "Densities of states are of both spins, and are converged to about 5%, except beside narrow peaks and in dips. Those at the Fermi level are averaged over about 0.1 eV, so beside a steep edge they take in its tail.", "The rest of the states lies in shells that aren't named, such as most elements' outer s, or in no orbital, as between the atoms. Most metals' empty p shells aren't projected on, so their neighbours' counts and shares take in part of that weight.", "The d shell of Sc is wide enough to take in part of the neighbours' states, so its weight in the filled states and at the Fermi level can be too high.", "These states are calculated without spin–orbit coupling, which would split Te 5p."], "values": {"filled_shells": {"Sc 3d": {"electrons_per_atom": 1.9, "centre_eV": -1.83, "lower_mark_eV": -4.7, "upper_mark_eV": -0.2}, "Ni 3d": {"electrons_per_atom": 8.8, "centre_eV": -2.19, "lower_mark_eV": -2.9, "upper_mark_eV": -1.6}, "Te 5s": {"electrons_per_atom": 1.7, "centre_eV": -12.54, "lower_mark_eV": -13.0, "upper_mark_eV": -11.0}, "Te 5p": {"electrons_per_atom": 4.7, "centre_eV": -4.24, "lower_mark_eV": -5.6, "upper_mark_eV": -2.6}}, "states_at_the_fermi_level_per_eV_per_atom": 0.66, "mean_states_per_eV_per_atom_in_ranges_from_the_fermi_level": {"−1.5 to 0 eV": 0.52, "−0.3 to 0 eV": 0.79, "0 to 0.3 eV": 0.6, "0 to 1.5 eV": 0.89}, "shares_at_the_fermi_level_percent": {"Sc 3d": 73, "Ni 3d": 7, "Te 5p": 2, "the rest": 18}, "states_at_the_fermi_level_per_eV_per_atom_of_its_element": {"Sc 3d": 0.86, "Ni 3d": 0.22, "Te 5s": 0.005, "Te 5p": 0.048}}, "structure": {"cell": {"a": 17.889, "b": 3.962, "c": 10.636}, "sites": [["Sc", "4c", 0.0192, 0.25, 0.1771], ["Sc", "4c", 0.1332, 0.25, 0.803], ["Sc", "4c", 0.2263, 0.25, 0.4793], ["Sc", "4c", 0.349, 0.25, 0.7843], ["Sc", "4c", 0.4281, 0.25, 0.0581], ["Ni", "4c", 0.0068, 0.25, 0.6744], ["Ni", "4c", 0.0844, 0.25, 0.3968], ["Te", "4c", 0.2676, 0.25, 0.1912], ["Te", "4c", 0.393, 0.25, 0.5096]], "relaxed_in": "r²SCAN", "starting_structure": "a calculated one from the Materials Project"}, "ground_state": {"method": "r²SCAN", "program": "our DFT code", "energy_above_hull_meV_per_atom": 0, "magnetic_order": "none"}, "notes_on_the_results": {"notes": ["Within 1.5 eV of the Fermi level the density of states, per eV and atom and averaged over about 0.1 eV, is highest (1.28) at +0.75 eV. Within 1.5 eV of the Fermi level it is lowest (0.20) at −1.40 eV."]}, "run_times": {"this_property": ["Our DFT code, r²SCAN single point with density of states (36 atoms, 108 k-points, 476-point k-mesh for the density of states): 6.5 min on 16 vCPUs (AMD EPYC)."]}}